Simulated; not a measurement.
{"title": "A matched pair for the selective deposition of Mo: MoO₂Cl₂, with Si(nPr)(OMe)₃ as the inhibitor, on Mo(110) and on TiO₂", "precursor": "MoO₂Cl₂ [dichlorodioxomolybdenum]", "inhibitor": "Si(nPr)(OMe)₃ [trimethoxy(propyl)silane]", "co-reactant": "H₂ [hydrogen]", "series": ["Selective deposition: MoO₂Cl₂ [dichlorodioxomolybdenum], after each inhibitor, on two surfaces. The first is bare Mo(110), and the second is amorphous TiO₂ with 4.1 OH per nm²", "Selective deposition: MoO₂Cl₂ [dichlorodioxomolybdenum], after Si(nPr)(OMe)₃ [trimethoxy(propyl)silane], on two surfaces. The first is bare Mo(110), and the second is each member in turn"], "method": "Plane-wave PAW DFT, on periodic slabs. Learned potentials quenched any glass and proposed the poses and paths, and r²SCAN+rVV10 refined the lowest, so it gives the structures, bond lengths and charges. The other functionals' energies are single points on those structures, with hybrids only where the slab has a gap. A lower pose or path may exist, and only a few sorts of first reaction were searched. On a layer those were up to three sorts at what is left of the surface, and one attack on the inhibitor.", "known_errors": "Such calculations failed our test of whether they predict a measured selectivity. A kinetic rule, which we fixed beforehand, turned their energies into a call of growth on one surface, on the other, or with no selectivity. It was right for 22 of 50 published cases (44%), where always saying “no selectivity” is right for 25. Of the 25 selective cases it got 6 and had 3 backwards, and it called 9 of the other 25 selective. Where all the functionals agreed it was right for 19 of 38. On 24 further cases it got 11, as does that same guess. This tests the slabs, the energies and that rule together, and says nothing of any one energy's accuracy. The simpler comparisons of rates that are given here weren't tested themselves, and neither they nor the methods' agreement should be read as a forecast of whether or where a film grows. Each surface is one small, ideal patch, which is taken to stay as it is. A rate is that of the most reactive site that was found, however scarce, so a face with few such sites can seem as reactive as one with many. Steps, grain boundaries, dirt, later reactions, the precursor's decomposition in the gas and the growth of nuclei are left out, so a ratio of first steps' rates isn't a film's selectivity. This method's transition states missed our check against measurements: r²SCAN+rVV10 put 18 of 19, mostly of small molecules on silicon and metals, lower against the gas than experiments do, and was off by 0.38 eV on average (76% of their mean size, or 3.7 decades in a rate at 250 °C), and rev-vdW-DF2 by 0.30 eV (59%). A second check judged r²SCAN+rVV10's mean errors by pass marks that we fixed beforehand. Its measurements are mostly of small molecules, and its desorptions mostly of weakly bound ones, near 200 K. The 55 free-energy barriers to desorption from metals were 22% off, mostly too high, which passes, but is no better than guessing one value for all (rev-vdW-DF2 was 30% off, mostly too low, and misses). Without Au and Ag r²SCAN+rVV10's error is 32%, which would miss. The 31 on bare oxides and graphite were 18% off, which passes (rev-vdW-DF2 was 29% off, and misses). The 20 prefactors of desorption were 1.5 decades off, mostly too high, which only just passes, but is no better than guessing one value for all. The 16 free-energy barriers to a first reaction on metals were 26% off, mostly too low, which misses (rev-vdW-DF2 was 26% off, mostly too low, and misses). The 14 free-energy barriers to a layer's decomposition on metals were 51% off, mostly too high, which misses, and is no better than guessing one value for all (rev-vdW-DF2 was 50% off, and misses). The worst was four times too high, in a perfect layer that left its fragments no free site, and 3 more layers gave no value. The 10 chances that a precursor reacts at a collision were 4.2 decades off, too high in 8, which misses, and is no better than guessing one value for all (rev-vdW-DF2 was 4.0 decades off, too high in 8, and misses). About half of those references are our estimates from the dose that saturates a face, whereas the calculation is for its best site. The 12 chances that H₂ or CH₄ reacts at a collision with a metal were 1.6 decades off, too high in 12, which passes (rev-vdW-DF2 was 1.0 decades off, too high in 10, and passes). The 43 full layers' densities were 27% off, which misses. On metals the outcome was right for 42 of 43 molecules that react on heating, and 18 of 27 that leave whole, which misses. Another 5 of its slowest cases hadn't ended. No rate was checked for a precursor of Mo, Ru or Hf, on a native oxide, or for any precursor on a layer.", "definitions": "Energies are electronic ones, in eV, with no zero-point term. A binding energy, a top and a reaction energy count from the surface and the molecule apart, and are negative where they lie lower. A reaction's top is its highest saddle, or what stands in for one, and its products may lie higher still. Its barrier is that top above the whole molecule's bound state, as it's given. No barrier was searched between that state and the gas or a path's start, so the desorption barrier is taken as the binding's size. A reaction's values are those of the site where its path was followed, and its product may lie lower at another. A table of the fastest reaction's rates takes each method's own fastest at each temperature. But on a layer each reaction's way in from the gas was followed too, and gives the top where it's the harder step. A layer's loss counts from the intact layer, with any co-reactant apart. It's that of one of the better-held molecules, so a weaker one may go sooner, and the last ones later. A method that has no value for it is given r²SCAN+rVV10's in the fates. Those and the uptakes are a freshly dosed layer's, before any co-reactant. A star marks what is bound to the surface, and ·H a molecule or ligand that has taken up a hydrogen.", "rates": {"about": "Rates are by transition-state theory, from each named method's energies on r²SCAN+rVV10's structures, with a value for each temperature. The spread is the range of the methods' logarithms. rev-vdW-DF2 and optB88-vdW are close kin, so their agreement shows little. Gases are ideal, with their translation, rigid rotation, symmetry number and spin. Calculated vibrations are r²SCAN+rVV10's harmonic ones, of the whole molecule and of the surface's light atoms that it engages. A small imaginary one counts as real, and any under 50 cm⁻¹ is raised to that. Vibrations from the clean face are r²SCAN+rVV10's harmonic ones for the same sort of state without the inhibitor, so they leave out any entropy that crowding takes. Estimated vibrations come from a rule of ours, which turns a gas's rigid motions into soft vibrations and is fitted to calculated ones, so their prefactors are only typical ones. On 919 calculated states, most of them outside that fit, it misses the free energy's thermal part by 12% on average (about 13-fold in a rate at 280 °C), and by far more with bulky ligands, so it's shifted to match a like calculated state where there is one. Every site is taken to cover 0.2 nm², to match the calculated one, to ignore its neighbours and to trap each molecule that strikes it while it's empty. Desorption follows from that by detailed balance. “At once” marks a constant over kT/h, about 10¹³ s⁻¹, where this theory fails and no spread is given. A reaction's rate is how fast an unreacted site is converted for good, if that were its only reaction. A product can fall back until its by-product leaves, or until a further step uses it up, which is assumed to take a second. Only the time that a site spends unreacted is counted, so a rate can exceed that step's. A reaction with no barrier, whose product lies below the bound molecule, is taken straight from the gas, with no wait as that molecule, so its rate is an upper limit. A layer's group that leaves as a molecule counts as lost only once it's in the gas. An H atom that splits off an arriving molecule on a metal is assumed not to return. The rate includes the wait for a molecule, so it can't exceed the collisions, and methods that all reach that limit may still differ on the barrier. Tunnelling, other conformers and a weakly bound molecule's free gliding are left out, so the spread isn't the whole error. These are single steps on an ideal face, and not rates of growth.", "celsius": [250, 400, 550], "pressures_Pa": {"precursor": 10, "inhibitor": 100, "co-reactant": 100}}, "surfaces": {"Mo(110)": {"is": "bare Mo(110)", "work_function_eV": {"r²SCAN+rVV10": 4.74}}, "TiO₂": {"is": "amorphous TiO₂ with 4.1 OH per nm²", "note": "This is one patch of 1.5 nm² of one glass, whose sites differ from each other and from other patches'. It has a hollow about 5 Å deep.", "slab's_band_edges_from_the_vacuum_eV": {"r²SCAN+rVV10": {"highest_filled": -7.82, "lowest_empty": -4.6}, "HSE06-D3(BJ)": {"highest_filled": -8.55, "lowest_empty": -4.15}}}}, "precursor_on_the_clean_surfaces": {"Mo(110)": {"cell": "1.12 nm², 64 atoms before the gas, 3×3 k-points and 540 eV", "doubts": ["Some of these results are doubtful; see the notes after them."], "whole_molecule": {"held_by": "4 bonds between its Mo and the face's Mo, 4 bonds between its O and the face's Mo and 5 bonds between its Cl and the face's Mo", "shortest_distances_Å": {"its Mo to the face's Mo": 2.39, "its O to the face's Mo": 1.91, "its Cl to the face's Mo": 2.51}, "its_most_stretched_bond": "Mo–Cl, by 27%", "bader_charge_of_the_bound_molecule_e": -2.42, "binding_energy_eV": {"r²SCAN+rVV10": -5.06, "rev-vdW-DF2": -4.54, "optB88-vdW": -4.52, "spread": "0.54 eV (11%)"}, "vibrations": "calculated", "desorption": {"log10_prefactor_per_second_at_400_C": 17.6, "log10_rate_constant_per_second": {"r²SCAN+rVV10": [-30.1, -19.5, -12.7], "rev-vdW-DF2": [-25.1, -15.5, -9.5], "optB88-vdW": [-24.9, -15.4, -9.4], "spread": [5.2, 4.1, 3.3]}}}, "fastest_reaction_by_r²SCAN+rVV10_at_400_C": {"equation": "MoO₂Cl₂ → MoO₂Cl* + Cl*", "doubts": ["Some of these results are doubtful; see the notes after them."], "sort": "scission of its Mo–Cl bond", "bader_charge_of_the_gas's_atoms_at_its_end_e": -2.71, "reaction_energy_eV": {"r²SCAN+rVV10": -5.98, "rev-vdW-DF2": -5.35, "optB88-vdW": -5.3, "spread": "0.68 eV (11%)"}, "vibrations": "calculated", "notes_on_the_results": {"doubts": ["No barrier was found on the path to its product, so its rate is an upper limit.", "Its reaction energy is that of a lower form of the product, to which no way was calculated."]}}, "other_reactions": [{"equation": "MoO₂Cl₂ → MoOCl* + O* + Cl*, in which further bonds part too", "doubts": ["Some of these results are doubtful; see the notes after them."], "r²SCAN+rVV10": {"reaction_energy_eV": -6.15}, "notes_on_the_results": {"doubts": ["Another proposed path, which might be lower, came to nothing in DFT.", "One of its bonds parts where no saddle was located, so its saddle is that of another stage.", "Bonds other than its own changed too, and the energies include that."]}}], "notes_on_the_results": {"doubts": ["The bound molecule has a bond far longer than in the gas (Mo–Cl, by 27%), so it's only loosely called whole.", "The single point of the bound molecule has a force of 0.18 eV/Å, where the run that made its structure had 0.02. That run had no spin, and the single point has moments."]}}, "TiO₂": {"cell": "1.46 nm², 117 atoms before the gas, 1×1 k-points and 540 eV", "doubts": ["Some of these results are doubtful; see the notes after them."], "whole_molecule": {"held_by": "1 bond between its O and the face's Ti and 1 bond between its Mo and the face's O", "shortest_distances_Å": {"its O to the face's Ti": 2.08, "its Mo to the face's O": 2.14}, "its_most_stretched_bond": "Mo–Cl, by 5%", "bader_charge_of_the_bound_molecule_e": -0.06, "binding_energy_eV": {"r²SCAN+rVV10": -1.39, "rev-vdW-DF2": -1.07, "optB88-vdW": -1.27, "HSE06-D3(BJ)": -1.42, "ωB97M-V": -1.32, "spread": "0.35 eV (25%)"}, "vibrations": "calculated", "desorption": {"log10_prefactor_per_second_at_400_C": 18.2, "log10_rate_constant_per_second": {"r²SCAN+rVV10": [6.3, 9.0, 10.6], "rev-vdW-DF2": [9.3, 11.3, 12.6], "optB88-vdW": [7.5, 9.9, 11.4], "HSE06-D3(BJ)": [5.9, 8.7, 10.4], "ωB97M-V": [7.0, 9.5, 11.1], "spread": [3.4, 2.6, 2.2]}}}, "fastest_reaction_by_r²SCAN+rVV10_at_400_C": {"equation": "O–H* + MoO₂Cl₂ → O–MoO₂Cl* + HCl", "doubts": ["Some of these results are doubtful; see the notes after them."], "sort": "exchange of its Cl with the face's O–H", "lengths_at_its_top_Å": {"O–H, parting": 1.35, "H–Cl, forming": 1.45, "Mo–O, forming": 2.04}, "reaction_energy_with_the_by_product_in_the_gas_eV": {"r²SCAN+rVV10": -0.6, "rev-vdW-DF2": -0.46, "optB88-vdW": -0.55, "HSE06-D3(BJ)": -0.85, "ωB97M-V": -0.67, "spread": "0.39 eV (65%)"}, "desorption_barrier_of_the_by_product_eV": {"r²SCAN+rVV10": 0.47, "rev-vdW-DF2": 0.38, "optB88-vdW": 0.49, "HSE06-D3(BJ)": 0.45, "ωB97M-V": 0.45, "spread": "0.11 eV (23%)"}, "vibrations": "calculated", "log10_prefactor_per_second_at_400_C": 13.6, "notes_on_the_results": {"doubts": ["One of its bonds parts where no saddle was located, so its saddle is that of another stage."]}}, "other_reactions": [{"equation": "MoO₂Cl₂ → MoO₂Cl* + Cl*", "r²SCAN+rVV10": {"reaction_energy_eV": -1.14}, "notes_on_the_results": {"doubts": ["At 400 °C its product mostly falls back."]}}, {"equation": "O–H* + MoO₂Cl₂ → O–MoOCl₂(OH)*", "r²SCAN+rVV10": {"reaction_energy_eV": -1.22}, "notes_on_the_results": {"doubts": ["At 400 °C its product mostly falls back.", "A path with a saddle 0.38 eV lower was passed over, for its poorer product or its other stages."]}}], "notes_on_the_results": {"doubts": ["D3's coefficients for Mo switch near these structures, by a step of about 0.09 eV for each such atom, so HSE06-D3(BJ)'s values are less sure."]}}}, "inhibitor_on_the_clean_surfaces": {"Mo(110)": {"cell": "1.12 nm², 64 atoms before the gas, 3×3 k-points and 540 eV", "doubts": ["Some of these results are doubtful; see the notes after them."], "whole_molecule": {"held_by": "2 bonds between its Si and the face's Mo and 4 bonds between its O and the face's Mo", "shortest_distances_Å": {"its Si to the face's Mo": 2.6, "its O to the face's Mo": 2.15}, "its_most_stretched_bond": "Si–O, by 22%", "bader_charge_of_the_bound_molecule_e": -0.93, "binding_energy_eV": {"r²SCAN+rVV10": -2.03, "rev-vdW-DF2": -1.76, "optB88-vdW": -1.78, "spread": "0.27 eV (13%)"}, "vibrations": "calculated", "desorption": {"log10_prefactor_per_second_at_400_C": 21.2, "log10_rate_constant_per_second": {"r²SCAN+rVV10": [2.4, 6.6, 9.3], "rev-vdW-DF2": [5.0, 8.6, 10.9], "optB88-vdW": [4.8, 8.5, 10.8], "spread": [2.6, 2.0, 1.6]}}}, "fastest_reaction_by_r²SCAN+rVV10_at_400_C": {"equation": "Si(nPr)(OMe)₃ → SiC₅H₁₃O₂* + CH₂O* + H*, in which further bonds part too", "doubts": ["Some of these results are doubtful; see the notes after them."], "sort": "scission of one of its C–H bonds", "lengths_at_its_top_Å": {"C–H, parting": 1.49}, "bader_charge_of_the_gas's_atoms_at_its_end_e": -1.97, "reaction_energy_eV": {"r²SCAN+rVV10": -3.41, "rev-vdW-DF2": -3.03, "optB88-vdW": -2.95, "spread": "0.46 eV (13%)"}, "vibrations": "calculated and estimated", "log10_prefactor_per_second_at_400_C": 13.3, "notes_on_the_results": {"doubts": ["Bonds other than its own changed too, and the energies include that.", "Its reaction energy is that of a lower form of the product, to which no way was calculated."]}}, "other_reactions": [{"equation": "Si(nPr)(OMe)₃ → Si(nPr)(OMe)₂* + OMe*", "doubts": ["Some of these results are doubtful; see the notes after them."], "r²SCAN+rVV10": {"reaction_energy_eV": -3.01}, "notes_on_the_results": {"doubts": ["Another proposed path, which might be lower, came to nothing in DFT.", "Its reaction energy is that of a lower form of the product, to which no way was calculated."]}}], "notes_on_the_results": {"doubts": ["The bound molecule has a bond far longer than in the gas (Si–O, by 22%), so it's only loosely called whole."]}}, "TiO₂": {"cell": "1.46 nm², 117 atoms before the gas, 1×1 k-points and 540 eV", "whole_molecule": {"held_by": "1 bond between its O and the face's Ti and 1 hydrogen bond between its O and the face's H", "shortest_distances_Å": {"its O to the face's Ti": 2.36, "its O to the face's H": 1.58}, "bader_charge_of_the_bound_molecule_e": 0.09, "binding_energy_eV": {"r²SCAN+rVV10": -1.39, "rev-vdW-DF2": -1.17, "optB88-vdW": -1.49, "HSE06-D3(BJ)": -1.49, "ωB97M-V": -1.43, "spread": "0.32 eV (23%)"}, "vibrations": "calculated", "desorption": {"log10_prefactor_per_second_at_400_C": 20.2, "log10_rate_constant_per_second": {"r²SCAN+rVV10": [8.1, 10.8, 12.5], "rev-vdW-DF2": [10.2, 12.5, "at once"], "optB88-vdW": [7.2, 10.1, 11.9], "HSE06-D3(BJ)": [7.2, 10.1, 11.9], "ωB97M-V": [7.7, 10.5, 12.3], "spread": [3.0, 2.4, null]}}}, "fastest_reaction_by_r²SCAN+rVV10_at_400_C": {"equation": "O–H* + Si(nPr)(OMe)₃ → O–Si(nPr)(OMe)₂* + MeOH", "doubts": ["Some of these results are doubtful; see the notes after them."], "sort": "exchange of its OMe with the face's O–H", "lengths_at_its_top_Å": {"O–H, parting": 2.22, "Si–O, parting": 3.25, "H–O, forming": 0.97, "Si–O, forming": 1.65}, "reaction_energy_with_the_by_product_in_the_gas_eV": {"r²SCAN+rVV10": -0.36, "rev-vdW-DF2": -0.19, "optB88-vdW": -0.44, "HSE06-D3(BJ)": -0.6, "ωB97M-V": -0.47, "spread": "0.41 eV (114%)"}, "desorption_barrier_of_the_by_product_eV": {"r²SCAN+rVV10": 0.46, "rev-vdW-DF2": 0.38, "optB88-vdW": 0.5, "HSE06-D3(BJ)": 0.33, "ωB97M-V": 0.45, "spread": "0.17 eV (37%)"}, "vibrations": "calculated", "log10_prefactor_per_second_at_400_C": 12.6, "notes_on_the_results": {"doubts": ["One of its bonds parts where no saddle was located, so its saddle is that of another stage.", "Its saddle is very loose, or another motion's."]}}, "other_reactions": [{"equation": "Si(nPr)(OMe)₃ → Si(nPr)(OMe)₂* + OMe*", "doubts": ["Some of these results are doubtful; see the notes after them."], "r²SCAN+rVV10": {"reaction_energy_eV": -1.61}, "notes_on_the_results": {"doubts": ["At 400 °C its product mostly falls back.", "Its saddle is DFT's version of a proposed path's top, and wasn't joined to the reactants and the product, so a higher one may lie on the way."]}}]}}, "inhibitor_layers": {"Mo(110)": {"form": "a layer of SiC₅H₁₃O₂ and CH₂O from Si(nPr)(OMe)₃, held by Si–Mo and O–Mo bonds (Si(nPr)(OMe)₃ → SiC₅H₁₃O₂* + CH₂O* + ½ H₂)", "doubts": ["Some of these results are doubtful; see the notes after them."], "molecules_in_the_cell": 3, "molecules_per_nm2": 2.0, "height_Å": 6.0, "bonds_to_the_face_of_its_largest_fragment": {"Si–Mo": {"for_each_molecule": 1.0, "mean_Å": 2.5}, "O–Mo": {"for_each_molecule": 1.7, "mean_Å": 2.25}}, "share_of_the_face_hidden_from_above": 0.97, "widest_opening_from_above_Å": 0.8, "widest_opening_with_one_missing_Å": 4.0, "energy_of_adding_the_first_eV": {"r²SCAN+rVV10": -2.9, "rev-vdW-DF2": -2.66, "optB88-vdW": -2.62, "spread": "0.28 eV (10%)"}, "loss_by_heat": {"equation": "C₅H₁₃O₂Si* → C₃H₇* + C₂H₆O₂Si*", "doubts": ["Some of these results are doubtful; see the notes after them."], "reaction_energy_eV": {"r²SCAN+rVV10": 0.28, "rev-vdW-DF2": 0.32, "optB88-vdW": 0.47, "spread": "0.19 eV (68%)"}, "vibrations": "calculated and estimated", "log10_rate_of_crossing_its_top_per_molecule_per_second": {"r²SCAN+rVV10": [5.1, 6.9, 8.1], "rev-vdW-DF2": [5.3, 7.1, 8.2], "optB88-vdW": [4.3, 6.2, 7.5], "spread": [1.0, 0.9, 0.7]}, "notes_on_the_results": {"doubts": ["By r²SCAN+rVV10 at 400 °C its product mostly falls back, so its rate of crossing is an upper limit on its decomposing by this path.", "A stretch of its way has no located saddle, and a higher one may lie there.", "In C₅H₁₃O₂Si* → C₃H₇* + C₂H₆O₂Si* nothing was followed to the gas. Its products lie where the path ended, which may be far above their lowest places. So the molecule may decompose nearly as fast as it crosses that top.", "Its molecules also rest on the face by a fully bonded N, O or S. Scissions at that atom weren't searched, so the layer may go far sooner than this."]}}, "loss_by_H₂": {"equation": "C₅H₁₃O₂Si* + H₂ → C₅H₁₄O₂Si + H*", "doubts": ["An estimate of a top's vibrations is raised by 0.07 eV at 500 K, which is the median excess of the calculated ones in like losses.", "Some of these results are doubtful; see the notes after them."], "reaction_energy_with_the_by_product_in_the_gas_eV": {"r²SCAN+rVV10": 1.07, "rev-vdW-DF2": 1.0, "optB88-vdW": 1.25, "spread": "0.25 eV (23%)"}, "vibrations": "calculated and estimated", "log10_rate_per_molecule_per_second": {"r²SCAN+rVV10": [-6.3, -3.9, -2.4], "rev-vdW-DF2": [-6.1, -3.8, -2.3], "optB88-vdW": [-6.0, -3.7, -2.2], "spread": [0.3, 0.2, 0.2]}, "notes_on_the_results": {"doubts": ["Its top has no imaginary vibration among the atoms that were moved, so it's very flat, or needs more of the face to move.", "Its saddle is very loose, or another motion's.", "A path with a saddle 1.15 eV lower was passed over, for its poorer product or its other stages.", "The layer is crowded, in that its weakest molecule gains 1.0 eV less than a lone one in r²SCAN+rVV10. Any one molecule's loss can relieve that, so a fast loss may only thin the layer."]}}, "notes_on_the_results": {"doubts": ["A lone molecule's first product reacted further as DFT relaxed it, and the layer is of what it became. In a crowded layer that might not happen.", "The program warned of the cell with 4 molecules (density in vacuum)."]}}, "TiO₂": {"form": "a layer of SiC₅H₁₃O₂ from Si(nPr)(OMe)₃, held by Si–O and O–Ti bonds, in place of some of the face's H (Si(nPr)(OMe)₃ + H* → SiC₅H₁₃O₂* + CH₄O)", "doubts": ["Some of these results are doubtful; see the notes after them."], "molecules_in_the_cell": 3, "molecules_per_nm2": 2.0, "height_Å": 4.0, "bonds_to_the_face": {"Si–O": {"for_each_molecule": 1.0, "mean_Å": 1.63}, "O–Ti": {"for_each_molecule": 0.3, "mean_Å": 2.22}}, "share_of_the_face_hidden_from_above": 0.84, "widest_opening_from_above_Å": 2.9, "widest_opening_with_one_missing_Å": 5.1, "face's_protons_left_in_the_cell": {"O–H": 3}, "energy_of_adding_the_first_eV": {"r²SCAN+rVV10": -1.25, "rev-vdW-DF2": -1.06, "optB88-vdW": -1.29, "HSE06-D3(BJ)": -1.37, "ωB97M-V": -1.32, "spread": "0.31 eV (25%)"}, "loss_by_heat": {"equation": "C₅H₁₃O₃Si* + H* → C₅H₁₄O₃Si", "doubts": ["Some of these results are doubtful; see the notes after them."], "note": "In r²SCAN+rVV10 its top is crossed far faster than this, and the rate is set by the escape of what leaves.", "reaction_energy_with_the_by_product_adsorbed_eV": {"r²SCAN+rVV10": 0.79, "rev-vdW-DF2": 0.75, "optB88-vdW": 0.76, "HSE06-D3(BJ)": 0.87, "ωB97M-V": 0.88, "spread": "0.13 eV (16%)"}, "reaction_energy_with_the_by_product_in_the_gas_eV": {"r²SCAN+rVV10": 2.71, "rev-vdW-DF2": 2.3, "optB88-vdW": 2.69, "HSE06-D3(BJ)": 2.73, "ωB97M-V": 2.89, "spread": "0.59 eV (22%)"}, "vibrations": "calculated and estimated", "log10_rate_per_molecule_per_second": {"r²SCAN+rVV10": [-5.1, 0.5, 4.0], "rev-vdW-DF2": [-1.2, 3.5, 6.4], "optB88-vdW": [-4.9, 0.6, 4.1], "HSE06-D3(BJ)": [-5.3, 0.3, 3.8], "ωB97M-V": [-6.8, -0.9, 2.8], "spread": [5.6, 4.4, 3.6]}, "notes_on_the_results": {"doubts": ["The layer is crowded, in that its weakest molecule gains 0.6 eV less than a lone one in r²SCAN+rVV10. Any one molecule's loss can relieve that, so a fast loss may only thin the layer."]}}, "loss_by_H₂": {"equation": "C₅H₁₃O₃Si* + H₂ → C₅H₁₄O₃Si + H*", "doubts": ["Some of these results are doubtful; see the notes after them."], "reaction_energy_with_the_by_product_in_the_gas_eV": {"r²SCAN+rVV10": 2.79, "rev-vdW-DF2": 2.53, "optB88-vdW": 2.9, "HSE06-D3(BJ)": 2.62, "ωB97M-V": 2.71, "spread": "0.37 eV (13%)"}, "vibrations": "calculated and estimated", "log10_rate_per_molecule_per_second": {"r²SCAN+rVV10": [-15.6, -11.1, -8.5], "rev-vdW-DF2": [-15.0, -11.0, -8.4], "optB88-vdW": [-16.5, -11.3, -8.6], "HSE06-D3(BJ)": [-14.4, -10.4, -7.9], "ωB97M-V": [-15.4, -11.3, -8.6], "spread": [2.1, 0.9, 0.7]}, "notes_on_the_results": {"doubts": ["The layer is crowded, in that its weakest molecule gains 0.6 eV less than a lone one in r²SCAN+rVV10. Any one molecule's loss can relieve that, so a fast loss may only thin the layer."]}}, "notes_on_the_results": {"doubts": ["Its first molecule's energy is -1.25 eV in r²SCAN+rVV10, where the separate calculation of its reactions on the clean face gave -0.53, at another site or in another pose or cell."]}}}, "precursor_on_a_full_layer": {"Mo(110)": {"note": "These take the layer as given, though r²SCAN+rVV10 doesn't show it to stay at 250 or 400 or 550 °C.", "cell": "1.54 nm², with 163 atoms in the slab and its layer, 2×2 k-points and a cutoff of 540 eV", "doubts": ["Some of these results are doubtful; see the notes after them."], "not_searched": ["The products of scission of its Mo–O bond didn't keep their bonds as DFT relaxed them."], "whole_molecule": {"held_by": "the charge that it has traded with the surface, with no bond or hydrogen bond, going by distances", "shortest_distances_Å": {"its Mo to an inhibitor's H": 3.06}, "height_of_its_Mo_above_the_undisturbed_layer's_highest_heavy_atom_Å": 0.1, "bader_charge_of_the_bound_molecule_e": -0.6, "binding_energy_eV": {"r²SCAN+rVV10": -1.1, "rev-vdW-DF2": -0.94, "optB88-vdW": -1.18, "spread": "0.24 eV (22%)"}, "vibrations": "estimated", "desorption": {"log10_prefactor_per_second_at_400_C": 16.4, "log10_rate_constant_per_second": {"r²SCAN+rVV10": [7.2, 9.3, 10.5], "rev-vdW-DF2": [8.8, 10.5, 11.6], "optB88-vdW": [6.4, 8.7, 10.1], "spread": [2.4, 1.8, 1.5]}}}, "notes_on_the_results": {"doubts": ["The whole precursor binds more strongly once it has entered between the inhibitors, which is listed as a reaction.", "The bound precursor is partly or wholly an ion, with no bond to the face or the layer. Such ions repel, so this binding holds only for about one to a cell, and doesn't show that they would fill the sites. No hybrid checked that transfer of charge, which semilocal functionals tend to overstate."]}}, "TiO₂": {"note": "These take the layer as given, though r²SCAN+rVV10 doesn't show it to stay at 400 or 550 °C.", "cell": "1.46 nm², with 177 atoms in the slab and its layer, 1×1 k-points and a cutoff of 540 eV", "not_searched": ["The clean face's reaction O–H* + MoO₂Cl₂ → O–MoOCl₂(OH)* wasn't searched here.", "The clean face's reaction MoO₂Cl₂ → MoO₂Cl* + Cl* wasn't searched here."], "whole_molecule": {"held_by": "bonding of its Mo to the face's O, bonding of its Cl to the face's Ti and hydrogen bonding of its Cl to the face's H", "shortest_distances_Å": {"its Cl to the face's H": 2.59, "its Cl to the face's Ti": 2.58, "its Mo to the face's O": 2.02}, "height_of_its_Mo_above_the_undisturbed_layer's_highest_heavy_atom_Å": -4.0, "bader_charge_of_the_bound_molecule_e": -0.16, "binding_energy_eV": {"r²SCAN+rVV10": -1.34, "rev-vdW-DF2": -1.16, "optB88-vdW": -1.43, "HSE06-D3(BJ)": -1.6, "ωB97M-V": -1.37, "spread": "0.44 eV (33%)"}, "vibrations": "estimated", "desorption": {"log10_prefactor_per_second_at_400_C": 17.9, "log10_rate_constant_per_second": {"r²SCAN+rVV10": [5.1, 8.0, 9.8], "rev-vdW-DF2": [6.9, 9.4, 10.9], "optB88-vdW": [4.3, 7.3, 9.2], "HSE06-D3(BJ)": [2.6, 6.0, 8.2], "ωB97M-V": [4.8, 7.7, 9.6], "spread": [4.3, 3.4, 2.7]}}}, "other_reactions": [{"equation": "O–[C₅H₁₃O₂Si]* + MoO₂Cl₂ → O–MoOCl₂(O[C₅H₁₃O₂Si])*, where the inhibitor's group is in square brackets", "doubts": ["Some of these results are doubtful; see the notes after them."], "r²SCAN+rVV10": {"reaction_energy_eV": -0.55}, "notes_on_the_results": {"doubts": ["At 400 °C its product mostly falls back.", "Its saddle wasn't followed down to the reactants and the products."]}}]}}, "precursor_on_a_layer_with_one_molecule_missing": {"Mo(110)": {"note": "These take the layer as given, though r²SCAN+rVV10 doesn't show it to stay at 250 or 400 or 550 °C.", "cell": "1.54 nm², with 138 atoms in the slab and its layer, 2×2 k-points and a cutoff of 540 eV", "not_searched": ["No further reaction was searched, since in the learned potential the precursor reacts freely with the face itself."], "whole_molecule": {"held_by": "bonding of its Mo to the face's Mo, bonding of its O to the face's Mo and bonding of its Cl to the face's Mo", "shortest_distances_Å": {"its O to the face's Mo": 2.04, "its Mo to the face's Mo": 2.45}, "height_of_its_Mo_above_the_undisturbed_layer's_highest_heavy_atom_Å": -3.2, "bader_charge_of_the_bound_molecule_e": -2.03, "binding_energy_eV": {"r²SCAN+rVV10": -5.41, "rev-vdW-DF2": -4.88, "optB88-vdW": -4.97, "spread": "0.53 eV (10%)"}, "vibrations": "estimated", "desorption": {"log10_prefactor_per_second_at_400_C": 18.2, "log10_rate_constant_per_second": {"r²SCAN+rVV10": [-32.9, -21.5, -14.3], "rev-vdW-DF2": [-27.8, -17.5, -11.0], "optB88-vdW": [-28.6, -18.2, -11.6], "spread": [5.1, 4.0, 3.3]}}}, "fastest_reaction_by_r²SCAN+rVV10_at_400_C": {"equation": "MoO₂Cl₂ → MoO₂Cl* + Cl*", "doubts": ["Some of these results are doubtful; see the notes after them."], "sort": "scission of its Mo–Cl bond", "lengths_at_its_top_Å": {"Mo–Cl, parting": 3.04}, "reaction_energy_eV": {"r²SCAN+rVV10": -5.64, "rev-vdW-DF2": -5.07, "optB88-vdW": -5.12, "spread": "0.57 eV (10%)"}, "vibrations": "from the clean face and estimated", "log10_prefactor_per_second_at_400_C": 13.2, "notes_on_the_results": {"doubts": ["By r²SCAN+rVV10 at 400 °C its product mostly falls back, so its rate rests on the assumed further step, and would be higher if that is quicker, as when its parts move apart on the metal or one of them desorbs.", "Its saddle wasn't followed down to the reactants and the products."]}}}, "TiO₂": {"note": "These take the layer as given, though r²SCAN+rVV10 doesn't show it to stay at 400 or 550 °C.", "cell": "1.46 nm², with 157 atoms in the slab and its layer, 1×1 k-points and a cutoff of 540 eV", "not_searched": ["The clean face's reaction O–H* + MoO₂Cl₂ → O–MoOCl₂(OH)* wasn't searched here.", "The clean face's reaction MoO₂Cl₂ → MoO₂Cl* + Cl* wasn't searched here."], "whole_molecule": {"held_by": "bonding of its Mo to the face's O and bonding of its Cl to the face's Ti", "shortest_distances_Å": {"its Cl to the face's Ti": 2.57, "its Mo to the face's O": 2.06}, "height_of_its_Mo_above_the_undisturbed_layer's_highest_heavy_atom_Å": -1.7, "bader_charge_of_the_bound_molecule_e": -0.12, "binding_energy_eV": {"r²SCAN+rVV10": -1.25, "rev-vdW-DF2": -0.96, "optB88-vdW": -1.21, "HSE06-D3(BJ)": -1.47, "ωB97M-V": -1.3, "spread": "0.51 eV (41%)"}, "vibrations": "estimated", "desorption": {"log10_prefactor_per_second_at_400_C": 17.5, "log10_rate_constant_per_second": {"r²SCAN+rVV10": [5.6, 8.3, 9.9], "rev-vdW-DF2": [8.3, 10.4, 11.7], "optB88-vdW": [5.9, 8.5, 10.1], "HSE06-D3(BJ)": [3.4, 6.6, 8.5], "ωB97M-V": [5.0, 7.8, 9.6], "spread": [4.9, 3.8, 3.2]}}}, "fastest_reaction_by_r²SCAN+rVV10_at_400_C": {"equation": "O–H* + MoO₂Cl₂ → O–MoO₂Cl* + HCl", "doubts": ["Some of these results are doubtful; see the notes after them."], "sort": "exchange of its Cl with the face's O–H", "lengths_at_its_top_Å": {"O–H, parting": 1.22, "H–Cl, forming": 1.53, "Mo–O, forming": 1.94}, "reaction_energy_with_the_by_product_in_the_gas_eV": {"r²SCAN+rVV10": -0.23, "rev-vdW-DF2": -0.16, "optB88-vdW": -0.29, "HSE06-D3(BJ)": -0.38, "ωB97M-V": -0.28, "spread": "0.22 eV (96%)"}, "desorption_barrier_of_the_by_product_eV": {"r²SCAN+rVV10": 0.34, "rev-vdW-DF2": 0.32, "optB88-vdW": 0.35, "HSE06-D3(BJ)": 0.34, "ωB97M-V": 0.29, "spread": "0.06 eV (18%)"}, "vibrations": "calculated and from the clean face and estimated", "log10_prefactor_per_second_at_400_C": 13.2, "notes_on_the_results": {"doubts": ["Other bonds changed too, or an inhibitor was pushed up, and the energies include that."]}}, "other_reactions": [{"equation": "O–H* + MoO₂Cl₂ → O–MoO₂Cl* + HCl, at another place", "r²SCAN+rVV10": {"reaction_energy_with_the_by_product_in_the_gas_eV": -0.12}}]}}, "comparison": {"about": "These are calculated steps on ideal slabs, and no forecast of whether or where a film grows, even where the methods agree. A rule that we built on such steps called 22 of 50 published cases of selective deposition rightly (44%), where always saying “no selectivity” gets 25. What follows comes from the same states as the rates above. The precursor's uptake is how often an empty site gains it for at least a second. Where the bound molecule stays that long, every collision is assumed to count, less any that a calculated saddle before that state turns back. Otherwise it's the collisions times the chance of its likeliest reaction that leaves its central atom there. It has a range where a product can fall back or carry that atom off, or where the whole molecule, if it ignored its neighbours, would fill most sites but leaves within a second, as the further step that uses that state up takes a second or no time. Where r²SCAN+rVV10 has a by-product leave within that second, its calculated exit is the further step, and gives no range. By our own criterion the inhibitor stays where a lone molecule takes the layer's form within 100 s at 100 Pa, and then can't return to the gas within a second. A form that loses an H to a metal, or an acidic one to a bare metallic nitride's N or a metal's adsorbed O (whose hop to the metal is assumed), stays instead unless it's over 0.2 eV uphill in free energy, with that H adsorbed or gone as H₂ at 0.1 Pa, and always where we lack the H's energy. The layer is then taken to be complete, unless heat removes one of its molecules, or takes one over the top of a scission on a metal (other than a β hydrogen's), within a second, which may only thin it, and the precursor then has no rate. Nor has it where a form that wouldn't last crosses such a top, or loses one of two fragments other than H, sooner than it returns to the gas. Otherwise, where no form stays the surface is taken to be clean, though a few molecules may still break there, and where only another form does, whose layer wasn't calculated, the precursor has no rate. A layer is full by our own cut-off on what a further molecule gains, and a missing molecule's site is as it was before the inhibitor came. Further bonds, cross-links and reactions of a molecule's leftover ligands are left out, and only a few sorts of loss were searched. A form that has given off a by-product is assumed not to return, though on a hydroxylated oxide it might, by taking a neighbouring OH's proton.", "the_inhibitor's_fate": {"Mo(110)": {"note": "These leave out a possible way of decomposing, which wasn't searched.", "r²SCAN+rVV10": ["thins or decomposes", "thins or decomposes", "thins or decomposes"], "rev-vdW-DF2": ["thins or decomposes", "thins or decomposes", "thins or decomposes"], "optB88-vdW": ["thins or decomposes", "thins or decomposes", "thins or decomposes"]}, "TiO₂": {"r²SCAN+rVV10": ["stays", "thins or decomposes", "thins or decomposes"], "rev-vdW-DF2": ["stays", "thins or decomposes", "thins or decomposes"], "optB88-vdW": ["stays", "thins or decomposes", "thins or decomposes"], "HSE06-D3(BJ)": ["stays", "thins or decomposes", "thins or decomposes"], "ωB97M-V": ["stays", "stays", "thins or decomposes"]}}, "log10_of_the_precursor's_uptake_on_Mo(110)_over_that_on_TiO₂": {"without the inhibitor": {"r²SCAN+rVV10": [0.0, 0.0, 0.1], "rev-vdW-DF2": [0.0, 0.4, 1.1], "optB88-vdW": [0.0, 0.0, 0.3], "spread": [0.0, 0.4, 1.0]}}, "at_400_C": {"the inhibitor": "By r²SCAN+rVV10, on Mo(110) the inhibitor thins or decomposes, and on TiO₂ it thins or decomposes. On Mo(110) heat breaks up a better-held molecule of the layer in very roughly 10^-7 s (C₅H₁₃O₂Si* → C₃H₇* + C₂H₆O₂Si*, +0.3 eV), though its fragments may rejoin. What that leaves can differ from the calculated gap. On Mo(110) the layer is of what a lone molecule went on to become (Si(nPr)(OMe)₃ → SiC₅H₁₃O₂* + CH₂O* + ½ H₂) after scission of one of its C–H bonds, which might not happen in a crowd. On TiO₂ heat removes a better-held molecule of the layer in about 10^0 s (C₅H₁₃O₃Si* + H* → C₅H₁₄O₃Si, +2.7 eV), which may only thin it, as it's crowded. What that leaves can differ from the calculated gap. By ωB97M-V, on TiO₂ it stays.", "without the inhibitor": "By r²SCAN+rVV10, on Mo(110) the precursor binds by 5.1 eV and stays, and is assumed to be taken up at every collision, which is an upper limit, as any barrier on its way in is left out. On Mo(110) its bound state already has a bond far longer than in the gas, and so is partly reacted. On TiO₂ the precursor is taken up by reacting (O–H* + MoO₂Cl₂ → O–MoO₂Cl* + HCl), at about 10^4 s⁻¹. On TiO₂ part of that reaction's way has no calculated top, so the rate may be too high. Its calculated uptake is within tenfold on the two by all 3 methods. It's over 1 s⁻¹ on both by all 3 methods."}}, "run_times": {"about": "Measured hours of all the calculations that this pair draws on, most of which other records share. A card is a GPU.", "programs": ["dft", "dft", "PET-MAD-S 1.6.0", "dft-python", "simple-dftd3 1.7"], "r²SCAN+rVV10": {"core_hours": 2567.32, "card_hours": 0.33}, "rev-vdW-DF2": {"core_hours": 246.03}, "optB88-vdW": {"core_hours": 224.94}, "HSE06-D3(BJ)": {"core_hours": 162.9, "card_hours": 0.16}, "ωB97M-V": {"core_hours": 724.63, "card_hours": 0.37}, "searches, and other runs": {"core_hours": 806.77, "card_hours": 0.37}}}